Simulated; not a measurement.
{"formula": "InSiSe3", "space_group": "P-31m", "property": "point defect", "of": {"defect": "In vacancy"}, "method": {"name": "r²SCAN+rVV10 supercell at one k-point, searched from several starting structures in PBEsol, corrected for its size, and set against HSE06's band edges", "program": "VASP 6.6.1, with our DFT code for the band edges and the permittivity, and pydefect 0.10.1 for the correction", "known_error": "This sort of defect wasn't checked systematically, but donors' levels deeper than 0.1 eV were 0.4 eV from measured ones on average, and anion vacancies' 0.6 eV; formation energies were 0.5 eV off for Schottky and Frenkel pairs, nearly all in halides, and a like calculation of neutral oxygen vacancies was 0.8 eV off."}, "notes": ["Charges from +3 to −3 were calculated, in a supercell of 60 atoms whose images lie 11.3 Å apart. There, at one mean-value k-point, away from Γ, VASP relaxed 30 defect structures with PBEsol, and then, with r²SCAN+rVV10, the best at each charge that the defect held. A relaxation stops, often at its first step in the second functional, once it is predicted to gain under 4 meV more in the first or 8 meV in the second, and that gain is counted. One that runs out of steps may have up to 50 meV left. The size correction (after Kumagai and Oba) uses a static permittivity of 6.4 to 16.7 by axis.", "Two or more of the vacancy's holes can bond the anions around it in many ways, and the search began from few of those. In our tests on cations' vacancies a wider one lowered some states by over 1 eV, and changed the stable charges of 25 of 38, mostly by adding a positive one low in the gap. So at the charges that hold that many holes the energy may be too high, and a stable charge or a level may be missing or wrong.", "The remaining notes are on the crystal's structure and ground state.", "The gap in r²SCAN+rVV10 is typically 20 to 30% too narrow, by our tests."], "caution": "Some of these results are doubtful; see the notes after them.", "values": {"host_band_gap_eV": 1.64, "stable_charges": [3, 1, -1, -2, -3], "further_charges_may_be_stable": true, "transition_levels": [{"charges": "+3/+1", "above_valence_band_eV": 0.35, "below_conduction_band_eV": 1.29}, {"charges": "+1/-1", "above_valence_band_eV": 0.7, "below_conduction_band_eV": 0.93}, {"charges": "-1/-2", "above_valence_band_eV": 0.74, "below_conduction_band_eV": 0.89}, {"charges": "-2/-3", "above_valence_band_eV": 1.33, "below_conduction_band_eV": 0.31}], "formation_energy_with_fermi_level_at_valence_band_top_eV": {"+3": 1.67, "+1": 2.37, "-1": 3.77, "-2": 4.51, "-3": 5.84}, "formation_energy_with_fermi_level_in_mid_gap_eV": 2.88, "growth_for_these_energies": {"favours_the_defect": "most", "chemical_potentials_from_elements_at_0_K_eV": {"In": -1.36}, "in_equilibrium_with": ["solid SiSe₂ (structure by analogy)", "solid In₂Se₃ from the Materials Project"]}, "opposite_growth": {"chemical_potentials_from_elements_at_0_K_eV": {"In": -0.42}, "in_equilibrium_with": ["elemental Si", "solid InSe from the Materials Project"], "adds_to_formation_energy_eV": 0.94}, "unpaired_electrons": {"+3": 0, "+1": 0, "-1": 0, "-2": 1, "-3": 0}}, "structure": {"cell": {"a": 6.519, "c": 6.788}, "sites": [["In", "2c", "1/3", "2/3", 0], ["Si", "2e", 0, 0, 0.1677], ["Se", "6k", 0.3362, 0, 0.2608]], "relaxed_in": "r²SCAN+rVV10", "starting_structure": "a calculated one, made by putting other elements into a structure from the Materials Project or the Crystallography Open Database and relaxing it with the learned potential PET-OMat"}, "ground_state": {"method": "r²SCAN+rVV10", "program": "our DFT code", "energy_above_hull_meV_per_atom": 0, "magnetic_order": "none"}, "notes_on_the_results": {"notes": ["Aligned by the mean electrostatic potential, HSE06's valence-band top lies 0.25 eV below r²SCAN+rVV10's, and its conduction-band bottom 0.14 eV above r²SCAN+rVV10's, whose gap is 1.25 eV with the supercell's settings. Unless it is said below, a deep level stays put while those edges move, so its depth changes by that edge's shift.", "The level (+3/+1) takes more than one electron at once (negative U), and there the charge +2 lies at most 0.35 eV higher (as +1 with a free hole). The level (+1/−1) takes more than one electron at once, but there the charge 0 lies 0.00 eV higher with its hole self-trapped (and its self-interaction taken out), so near that a negative U isn't shown.", "At a charge of +1, one Se atom nearby moves 2.5 Å, into the empty site, and then has 4 Se at 2.67 to 2.79 Å. At a charge of +3, one Se atom nearby moves 2.9 Å, into the empty site, and then has 4 Se at 2.68 to 2.79 Å. At a charge of −1, one Se atom nearby moves 1.0 Å away from the site, and then has 1 Si at 2.40 Å, 1 Se at 2.70 Å and 1 In at 2.73 Å, while one other Se atom moves 0.8 Å away from the site. At a charge of −2, with one unpaired electron and 70% of the atoms' spin on five Se, its 6 nearest Se (at first 2.80 Å away) move about 0.05 Å outwards. At a charge of −3, its 6 nearest Se (at first 2.80 Å away) move about 0.05 Å outwards.", "At a charge of −1 the defect can capture an electron from the conduction-band bottom, which frees 0.89 eV. Its luminescence isn't settled, since with the atoms held the charge of −2 didn't stay on the defect, so these numbers are only for information. The atoms then move, by 15.5 amu^½ Å in mass-weighted distance, and give 1.30 eV to phonons, which is more than that, so it gives off no light. Of that relaxation, 0.03 eV is the correction for the cell's size, mostly for the ions' polarisation beyond it. The motion and its forces are only those within the cell. By the forces that set off that motion, the phonons' mean energy is 16 meV, and so the Huang–Rhys factor is 82. The two states' parabolas cross 0.03 eV up, which is the classical barrier to capture without light. Any error in HSE06's gap passes into these energies.", "With the Fermi level at the valence-band top, the formation energy is 3.07 eV at a charge of 0. By these runs that charge is never stable.", "The size correction reaches 1.8 eV, so the energy at a charge of −3 is less sure. At a charge of +1 and +3 it has in effect become Se on In's site beside a vacancy of Se. No barrier to that change was calculated, so a plain vacancy may persist, with other levels. Only the nearest neighbours are listed, so longer bonds may be left out."]}, "run_times": {"this_property": ["Our DFT code, r²SCAN single point, 2 runs (10 atoms): 7 s (4×4×4 k-mesh) and 15 s (192 k-points) on 4 vCPUs (Intel Xeon).", "Our DFT code, r²SCAN single point with band energies, 4 runs (10 atoms): from 7 s (4×4×4 k-mesh, bands at 15 k-points) to 13 s (4×4×4 k-mesh, bands at 55 k-points) on 4 vCPUs, summing to 40 s.", "Our DFT code, HSE06 single point with band energies (10 atoms, 4×4×4 k-mesh, bands at 3 k-points): 64 s on 16 vCPUs (AMD EPYC).", "Our DFT code, r²SCAN DFPT Γ-point phonons, permittivity and Born charges with their ground state (10 atoms, 4×4×4 k-mesh, 6×6×6 k-mesh for the density and further k-points of its own for the field's response): 80 s on 16 vCPUs (AMD EPYC).", "pydefect, finite-size charge corrections, 47 runs: 2 to 4 s each on 4 vCPUs, summing to 2.5 min.", "Its runs, timed or not, include those on the perfect crystal, and any on an element, but not those behind its hull of competing phases."]}}